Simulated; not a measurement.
{"film": "amorphous In–Ga–Zn oxide (In:Ga:Zn = 2:1:1)", "defect": "one H in an oxygen vacancy", "method": "Plane-wave PAW DFT in VASP 6.6.1, with the potentials In_d, Ga_d_GW, Zn, O and H, at 450 eV, in a periodic amorphous cell of about 72 metal atoms, made self-consistent at the one k-point (¼, ¼, ¼). Each run begins with a rough one in PBEsol, which in a charged cell gives a BRMIX warning, as it starts from neutral atoms. Every run is a single point at a structure that r²SCAN relaxed in our DFT code, in a cell that a learned potential had quenched. A defect's structure is a minimum from a search about one site. It needn't be the lowest there, nor its charge the stable one. The cell has one defect for about 100 O, and a uniform background cancels any charge. Its O are matched to the perfect film's by the least movement, which also names any vacant site, and a distance from the defect is from the nearest of that site and its H. r²SCAN and LAK are meta-GGAs, and HSE06 is a screened hybrid. A quadrupole coupling, as NMR sees it, is C_Q = eQV_zz/h, where V_zz is the largest principal value in size of the electric field gradient at the nucleus, with the atoms at rest and no spin. η is that tensor's asymmetry, from 0 to 1, and near 1 the sign of C_Q means little. Q is 2.85783 for ²H, −25.58 for ¹⁷O, 772 for ¹¹⁵In, 107 for ⁷¹Ga and 122 for ⁶⁷Zn, in mb (Pyykkö, Mol. Phys. 116, 1328, 2018), the last good to 8%. The cores are frozen, so their polarisation is left out. The atoms described are any H, any hydroxyl's O, the nearest metal to any H on metal and, where electrons are trapped, the nearby metal or pair of metals whose spheres gain most s electrons in r²SCAN. Beside an H, those must also match the metals that hold the electrons in our DFT code. If that leaves no O or no metal, the most changed one is added, which is that within 4 Å whose 1s level the defect moves most, up or down. In, Ga and Zn count as bonded to O within 2.65, 2.35 and 2.5 Å, and to H within 2.45, 2.2 and 2.25, and H to O within 1.3.", "film's_making": "The film is modelled by 8 cubic, periodic and stoichiometric cells of 171 atoms, with no surface and no hydrogen of their own. A learned potential cooled each from a melt, at 10 K/ps from 1,900 to 700 K, at no pressure. r²SCAN relaxed the cells to zero pressure, though a cube keeps a shear stress of about 1 GPa, and aged them: it put a vacancy (neutral, and +2) or a proton at each O, or a hydride beside each metal atom, relaxed, undid that and relaxed again, and kept any form that was over 0.04 eV lower with no O–O or metal–metal bond. A wider search can still find lower ones. A sputtered or ALD film isn't made so, and its structure may differ.", "known_errors": "Against PySCF's r²SCAN with all electrons in 11 small molecules, the gradients at In, Ga and Zn were on average 10 to 12% too small with the usual potentials, and 2 to 4% with semicore ones, which free the next s and p shells. With either they were about 4% too small at O, and 3% too large at H. In four cells of amorphous InGaZnO₄, semicore potentials raised In's by 10%, Ga's by 9% and Zn's by 4%. No value here is corrected for that. In five defects' cells with the usual potentials, a cutoff of 600 eV or four k-points moved an element's in r²SCAN by under 1% on average. No larger cell was tried, and no second code has repeated a film.", "lab_check": "Against seven measured couplings of Zn, Ga and O in crystalline oxides and hydroxides, r²SCAN's median miss was 20%, which misses our bar of 15%, LAK's 20% and HSE06's 18%. r²SCAN's were 20 to 26% too small at three Ga, 43% at the one Zn, and up to 17% too large at three O. With semicore potentials, which we tried afterwards, its median miss was 18%. We found none at In or H, or in a film.", "series": "Quadrupole couplings: single H atoms in oxygen vacancies in amorphous In–Ga–Zn oxide (In:Ga:Zn = 2:1:1)", "cell": {"name": "cell 4, site 132", "atoms_with_no_defect": "In36 Ga18 Zn18 O99", "side_Å": 13.0, "film's_density_g/cm³": 6.1}, "charge": "+1", "hydrogen_is": "H on metal", "metals_about_the_vacant_site_in_the_perfect_film": "InGaZn2", "atoms_within_4_Å_of_the_defect_or_described_below,_by_their_numbers_in_this_cell,_xyz_in_Å": "the vacant site: -0.56 -0.48 -0.54; H 170: 0.00 0.00 0.00; Zn 57: -1.09 0.76 1.07; O 93: -1.05 -1.49 -1.88; In 10: 1.07 -0.34 -1.43; Zn 67: -1.85 0.39 -1.73; Ga 38: -1.30 -2.59 -0.44; O 120: -2.73 0.65 -0.06; O 163: -0.11 -2.47 0.93; O 165: -0.26 0.76 -2.83; O 78: 0.25 1.95 1.83; O 134: 2.00 1.61 -1.29; O 157: 2.82 -1.11 -0.12; O 135: -2.88 -2.19 0.40; O 143: -1.68 -0.29 2.70; O 132: 1.70 -0.82 2.74; In 2: 1.97 -2.40 1.34; Zn 66: 1.74 1.08 2.77; In 25: 1.73 3.01 0.41; Zn 59: 0.65 2.35 -2.55; O 116: 2.14 -1.60 -2.60; Ga 44: -1.29 -2.76 -3.29; O 169: 3.02 1.62 1.34; O 125: -1.93 3.06 0.87; O 168: -1.27 -4.05 -1.59; O 137: -2.98 0.67 -3.26; In 30: -4.40 -0.72 -0.03; In 26: -0.04 -1.46 3.59; Ga 43: -2.84 -1.91 2.28", "nuclei": [{"nucleus": "²H of atom 170", "is": "an H on metal", "neighbours_(and_how_many_O_each_metal_has)": "Zn at 1.70 Å (4 O), In at 1.82 Å (5 O); nearest O at 2.62 and 2.65 Å", "C_Q_MHz": {"r²SCAN": 0.084, "LAK": 0.086, "HSE06": 0.087}, "η": {"r²SCAN": 0.02, "LAK": 0.02, "HSE06": 0.02}}, {"nucleus": "¹⁷O of atom 168", "is": "the most changed O within 4 Å", "neighbours_(and_how_many_O_each_metal_has)": "Ga at 1.86 Å (4 O), Ga at 1.94 Å (5 O), Ga at 2.13 Å (5 O), Zn at 2.17 Å (5 O)", "from_the_defect_Å": 3.79, "in_the_perfect_film": "Ga at 1.87 Å (4 O), Ga at 1.89 Å (4 O), Zn at 2.05 Å (4 O)", "moved_from_there_Å": 0.69, "in_the_perfect_film_in_r²SCAN": {"C_Q_MHz": 4.68, "η": 0.51}, "C_Q_MHz": {"r²SCAN": 3.72, "LAK": 3.44, "HSE06": 3.9}, "η": {"r²SCAN": 0.33, "LAK": 0.34, "HSE06": 0.3}}, {"nucleus": "⁶⁷Zn of atom 57", "is": "the nearest metal to an H on metal", "neighbours": "O at 1.95, 1.99, 2.03 and 2.46 Å; H at 1.70 Å; nearest metal Zn at 2.92 Å", "from_the_defect_Å": 1.7, "in_the_perfect_film": "O at 1.95, 2.00, 2.03 and 2.03 Å; nearest metal Zn at 2.90 Å", "moved_from_there_Å": 0.17, "in_the_perfect_film_in_r²SCAN": {"C_Q_MHz": -19.2, "η": 0.71}, "C_Q_MHz": {"r²SCAN": -22.9, "LAK": -23.2, "HSE06": -23.8}, "η": {"r²SCAN": 0.76, "LAK": 0.75, "HSE06": 0.73}}], "other_atoms_within_4_Å": {"columns": "the atom (and its neighbours), its distance from the defect in Å, C_Q in MHz in the perfect film in r²SCAN, the same here in r²SCAN, LAK and HSE06, and η here in r²SCAN", "rows": ["O 93 (InGa2Zn, was InGaZn) 1.74 3.64 -1.84 -1.75 -1.92 0.83", "In 10 (5 O and 1 H, was 5 O) 1.82 186 -299 -299 -312 0.09", "Zn 67 (4 O, was 5 O) 1.96 21.5 27.4 27.9 27.9 0.66", "Ga 38 (4 O) 2.24 9.6 -14.7 -14.7 -15.3 0.81", "O 120 (In2Zn2) 2.50 3.03 3.73 3.56 3.83 0.42", "O 163 (In2Ga) 2.52 3.66 -4.02 -3.83 -4.15 0.88", "O 165 (In2Zn2) 2.62 -1.99 -2.38 -2.19 -2.60 0.60", "O 78 (In2Zn2) 2.68 2.37 -2.27 -2.20 -2.44 0.85", "O 134 (In3Zn) 2.87 -2.55 -1.76 -1.75 -1.85 0.17", "O 157 (In3Ga) 3.04 2.87 -2.86 -2.62 -3.05 0.45", "O 135 (In2Ga2, was InGa2) 3.04 3.95 4.04 3.89 4.16 0.53", "O 143 (In2GaZn) 3.19 -1.19 1.15 0.98 1.29 0.90", "O 132 (In2Zn) 3.33 4.03 4.62 4.22 4.88 0.17", "In 2 (6 O) 3.38 156 126 124 133 0.91", "Zn 66 (4 O) 3.44 16.1 15.5 15.9 16.0 0.79", "In 25 (6 O) 3.50 -277 -344 -342 -363 0.68", "Zn 59 (4 O) 3.53 -23.8 24.3 24.6 24.7 0.81", "O 116 (InGa2) 3.57 4.64 3.97 3.62 4.20 0.72", "Ga 44 (5 O, was 4 O) 3.65 13.4 -9.3 -9.3 -9.5 0.84", "O 169 (In2GaZn) 3.68 0.44 -0.59 -0.64 -0.51 0.67", "O 125 (In3Zn, was In3) 3.72 4.25 4.07 3.80 4.31 0.47", "O 137 (In3Zn) 3.82 -2.61 -3.26 -3.25 -3.35 0.39", "In 30 (5 O) 3.88 270 253 248 269 0.91", "In 26 (5 O) 3.88 -285 -283 -281 -300 0.59", "Ga 43 (5 O) 3.90 15.0 16.0 16.1 16.3 0.67"]}, "run_times": ["r²SCAN ground state, with core levels and field gradients, in VASP, 2 runs (171 atoms): 772 to 977 s each on 16 vCPUs (AMD EPYC).", "LAK ground state, with core levels and field gradients, in VASP (171 atoms): 1,114 s on 16 vCPUs (AMD EPYC).", "HSE06 ground state, with core levels and field gradients, in VASP (171 atoms): 3,500 s on 16 vCPUs (AMD EPYC)."]}